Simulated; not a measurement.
{"formula": "BaAlIrO6", "space_group": "P312", "property": "band gap and magnetic moments under pressure", "method": {"name": "r²SCAN, from cells of slightly less and more volume with the shape and atoms relaxed, at 0 K", "program": "dft", "known_error": "In our tests of r²SCAN on nine mostly stiff crystals without moments, the gap's dE/d ln V was on average 1.0 eV from the measured one and its dE/dP 7 meV per GPa, though a soft crystal's error per GPa can be many times that, and those tests say nothing of a magnet's slopes."}, "notes": ["The remaining notes are on the crystal's structure and ground state.", "The ground state's two gaps alone don't show whether spin–orbit coupling has inverted the bands.", "The magnetic orders were compared without spin–orbit coupling, which is strong on Ir, and can change which is lowest.", "r²SCAN can choose the wrong magnetic order, or give one to a crystal that really has none."], "caution": "Some of these results are doubtful; see the notes after them.", "structure": {"cell": {"a": 5.081, "c": 5.749}, "sites": [["Ba", "1a", 0, 0, 0], ["Al", "1d", "1/3", "2/3", 0.5], ["Ir", "1f", "2/3", "1/3", 0.5], ["O", "6l", -0.0004, 0.3913, 0.6861]], "relaxed_in": "r²SCAN", "starting_structure": "a calculated one from the Alexandria database"}, "values": {"gap_slope_with_pressure_meV_per_GPa": 4.3, "gap_slope_with_log_volume_eV": -0.39, "least_direct_gap_slope_with_log_volume_eV": -0.44, "log_moment_slope_with_log_volume": 0.08, "hydrostatic_bulk_modulus_GPa": 91.1}, "ground_state": {"method": "r²SCAN", "program": "dft", "energy_above_hull_meV_per_atom": 80, "band_gap_eV": 0.16, "band_gap_with_spin_orbit_eV": 0.14, "magnetic_order": "antiferromagnetic"}, "notes_on_the_results": {"notes": ["With 1% less and more volume (steps of 0.01 in ln V), and the shape and atoms relaxed, in the same magnetic order, the pressure changes by +0.93 and −0.89 GPa, which is a bulk modulus of 91.1 GPa. Each 1% of volume changes a by 0.20% and c by 0.59%.", "The r²SCAN gap changes by +4 meV when squeezed and by −4 meV when stretched, so dE/d ln V is −0.39 eV and dE/dP is 4.3 meV per GPa.", "The least direct gap changes by +4 meV when squeezed and by −5 meV when stretched, so its dE/d ln V is −0.44 eV and its dE/dP is 4.8 meV per GPa.", "The integral of the spin density's size, which is 0.22 μB per atom, changes by −0.08% when squeezed and by +0.08% when stretched, so d ln m/d ln V is 0.08.", "In this method a strain lowers the structure's energy, so it is mechanically unstable, and these results are for it with its symmetry kept.", "A slope of under 1 eV in the volume is within the method's error, so even its sign is unsure.", "Spin–orbit coupling may invert the bands, and these values, which leave it out, could then be far off.", "The remaining notes are on the crystal's structure and ground state.", "In its magnetic order, a distortion strains the crystal by up to 2.3% and shifts atoms by up to 0.05 Å, which is averaged out in the structure that is given.", "Without a U, the gap in r²SCAN of a compound with moments on an open d shell can be several times too narrow."]}, "run_times": {"this_property": ["r²SCAN relaxation in a fixed cell, 7 runs (18 atoms, 144 k-points, spin-polarised): from 18 s (2 steps) to 48 s (6 steps) on 16 vCPUs, summing to 3.8 min.", "r²SCAN single point with band energies, 3 runs (18 atoms, 144 k-points, bands at 159 k-points, spin-polarised): 40 to 53 s each on 16 vCPUs (AMD EPYC), summing to 2.2 min.", "Together these used 97 vCPU-minutes."]}}